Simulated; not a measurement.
{"formula": "HgZnS2", "space_group": "Pna2_1", "property": "effective masses", "method": {"name": "r²SCAN without spin–orbit coupling or phonons, as the bare bands' conductivity masses, averaged over each edge's carriers at 300 K", "program": "The DFT code and BoltzTraP2 26.3.1", "known_error": "In our tests against HSE06 with spin–orbit coupling, r²SCAN's mean masses were 8% off for the electrons of 12 semiconductors and 13% off for the holes of nine, which were mostly too light."}, "notes": ["A carrier's mass is the harmonic mean over directions.", "The distance to the next band is the least at one k-point, among the states within 0.1 eV of the edge."], "caution": "The crystal's structure or ground state is in some doubt; see the notes after the results.", "structure": {"cell": {"a": 6.876, "b": 8.001, "c": 6.549}, "sites": [["Hg", "4a", 0.0878, 0.1244, 0], ["Zn", "4a", 0.0781, 0.6258, 0.0032], ["S", "4a", 0.0664, 0.6099, 0.6467], ["S", "4a", 0.0975, 0.1397, 0.6096]], "relaxed_in": "r²SCAN", "starting_structure": "a calculated one from the Alexandria database"}, "values": {"electron_mass_mₑ": 0.13, "electron_masses_by_direction_mₑ": {"along c": 0.12, "along b": 0.13, "along a": 0.14}, "electron_density_of_states_mass_mₑ": 0.13, "effective_density_of_conduction_states_at_300_K_per_cm3": 1.1e+18, "conduction_bottom_at": "Γ", "distance_to_the_next_conduction_band_eV": 1.15, "hole_mass_mₑ": 1.0, "hole_masses_by_direction_mₑ": {"along a": 0.87, "along b": 0.93, "along c": 1.4}, "hole_density_of_states_mass_mₑ": 1.5, "effective_density_of_valence_states_at_300_K_per_cm3": 4.4e+19, "valence_top_at": "Γ", "distance_to_the_next_valence_band_eV": 0.0}, "ground_state": {"method": "r²SCAN", "program": "dft", "energy_above_hull_meV_per_atom": 22, "magnetic_order": "none"}, "notes_on_the_results": {"notes": ["The remaining notes are on the crystal's structure and ground state.", "Without spin–orbit coupling, a narrow gap in r²SCAN of a compound of Sb, Te, Hg or Tl can be too wide as well as too narrow."]}, "run_times": {"this_property": ["r²SCAN single point with band energies, 6 runs (16 atoms, 36 k-points): from 16 s (bands at 36 k-points) to 39 s (bands at 320 k-points) on 16 vCPUs (AMD EPYC), summing to 2.9 min.", "BoltzTraP2, band interpolation and Boltzmann transport (16 atoms, 5 bands, 384 irreducible k-points): 8 s on 4 vCPUs (Intel Xeon).", "Together these used 47 vCPU-minutes."]}}